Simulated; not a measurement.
{"formula": "Ag", "space_group": "Fm-3m", "property": "dilute substitutional solute", "of": {"solute": "In"}, "method": {"name": "r²SCAN supercell, relaxed in a fixed cell and corrected for its strain", "program": "dft", "known_error": "In pure non-magnetic metals, plain r²SCAN missed 22 measured heats of solution by 0.13 eV on average and up to 0.5, 32 changes of volume by 0.6 Å³ and up to 3.8, with transition metals' the worst, and 18 bindings with a vacancy by 0.07 eV and up to 0.2, and all three heats at saturation were 0.3 to 0.7 eV too high."}, "notes": ["One atom of In took the place of one of Ag in a supercell of 48 atoms that repeats every 10.1 Å, and the atoms were relaxed in the fixed cell.", "No site between the atoms was calculated. Each relaxation kept its starting symmetry, so a lower form with less would have been missed. Zero-point motion and the entropy of vibrations are left out."], "structure": {"cell": {"a": 4.105}, "sites": [["Ag", "4a", 0, 0, 0]], "relaxed_in": "r²SCAN", "starting_structure": "a measured one from the Crystallography Open Database"}, "values": {"replaces": "Ag", "heat_of_solution_from_its_element_eV": -0.24, "heat_of_solution_at_saturation_eV": 0.01, "change_of_volume_Å3_per_solute_atom": 4.2, "strongest_binding_with_a_neighbouring_vacancy_eV": 0.09}, "ground_state": {"method": "r²SCAN", "program": "dft", "energy_above_hull_meV_per_atom": 0, "magnetic_order": "none"}, "notes_on_the_results": {"notes": ["Its heat of solution is −0.24 eV, counted from tetragonal In (space group I4/mmm), so dissolving it gives off heat. At saturation the heat is 0.01 eV, with a chemical potential, counted from the element at 0 K, of −0.26 eV for In, in equilibrium with solid Ag₇In from Alexandria. That heat depends on how stable solid Ag₇In really is, for which only a predicted structure was used. With little or no cost even then, it may dissolve far beyond the dilute limit, or form a compound that isn't listed.", "Relaxing moves the nearest atoms: 12 Ag by 0.03 Å outwards on average. By the cell's stress and the host's bulk modulus, each atom of In would swell the crystal by 4.2 Å³, or 24% of a mean atom's volume. No moment was put on the solute.", "Its binding energy with a vacancy of Ag at 2.90 Å is 0.09 eV, so they attract. There the In moves 0.11 Å towards the empty site. That is counted from the solute and the vacancy in cells of their own, with every cell corrected for its strain."]}, "run_times": {"this_property": ["Choice of a supercell: 3 s on 16 vCPUs (AMD EPYC).", "r²SCAN single point, 3 runs (1 atom, 8,640 k-points): 38 to 40 s each on 4 vCPUs (AMD EPYC), summing to 2.0 min.", "r²SCAN single point, 6 runs: from 77 s (47 atoms, 3×3×3 k-mesh, spin-polarised) to 5.9 min (47 atoms, 180 k-points) on 16 vCPUs (AMD EPYC), summing to 15 min.", "r²SCAN relaxation in a fixed cell, 6 runs (3×3×3 k-mesh): from 33 s (48 atoms, 3 steps) to 97 s (47 atoms, 4 steps) on 16 vCPUs (AMD EPYC), summing to 6.0 min.", "Together these used 5.8 vCPU-hours.", "Its runs, timed or not, include those on the perfect crystal, but not any shared ones behind its elements' energies and its competing phases."]}}